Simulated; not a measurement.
{"formula": "Fe2Ni3Pt3", "space_group": "Pmmm", "property": "magnetic ground state among collinear orders", "method": {"name": "r²SCAN", "program": "dft", "known_error": "On metals of V to Ni other than oxides and halides in our tests, it told rightly whether a magnet has a net moment or is an antiferromagnet in 82 of 96, made strong magnets' net moments 14% too large on average, and gave moments to 13 of 22 that have no magnetic order. Its competing phases and elements may have used any of our builds. Put on one zero, their energies agreed within 0.13 meV per atom in nine of ten, but about one magnetic run in fifty ended in another state."}, "notes": ["The moments are spins alone, and a site's is that within a sphere whose radius is about 0.4 of its atom's shortest bond.", "A label such as Ni1 counts that element's sites, in the structure's order.", "The values with spin–orbit coupling rest on a further run, with no atom moved and the spins started along c. All the others leave it out.", "Moments that are too large can reverse the polarisation's sign, as they do in iron.", "r²SCAN puts the magnetic metals Cr, Fe and Co too low in energy beside many of their compounds, so one that has been made can seem unstable, most of all where that element is among its competing phases.", "In our tests r²SCAN made most magnetic metals' net moments too large, a few by over half. A weak moment can be several times too large, and even a large one may not be real."], "caution": "Some of these results are doubtful; see the notes after them.", "structure": {"cell": {"a": 3.643, "b": 3.767, "c": 7.525}, "sites": [["Fe", "2q", 0, 0, 0.2399], ["Ni", "1b", 0.5, 0, 0], ["Ni", "1e", 0, 0.5, 0], ["Ni", "1g", 0, 0.5, 0.5], ["Pt", "1d", 0.5, 0, 0.5], ["Pt", "2t", 0.5, 0.5, 0.2403]], "relaxed_in": "r²SCAN", "starting_structure": "a calculated one from the Alexandria database"}, "values": {"magnetic_order": "ferromagnetic", "kind_of_order_is_decided_in_this_method": true, "net_moment_μB_per_formula_unit": 10.38, "magnetisation_T": 1.17, "site_moments_μB": {"Fe": 3.41, "Ni1": 0.92, "Ni2": 0.95, "Ni3": 0.9, "Pt1": 0.43, "Pt2": 0.41}, "spin_polarisation_at_fermi_level_percent": -59, "with_spin_orbit": {"sizes_of_spin_moments_μB": {"Fe": 3.41, "Ni": 0.91, "Pt": 0.41}, "net_spin_moment_μB_per_formula_unit": 10.36}, "without_it_on_the_same_k_points": {"sizes_of_spin_moments_μB": {"Fe": 3.42, "Ni": 0.93, "Pt": 0.42}, "net_spin_moment_μB_per_formula_unit": 10.46}, "list_of_orders": [{"order": "parallel spins", "energy_meV_per_magnetic_atom": 0}, {"order": "spins opposed in none of the Fe–Fe pairs at 3.61 Å, none at 3.64 Å, none at 3.77 Å and all at 3.91 Å", "energy_meV_per_magnetic_atom": 50}, {"order": "spins opposed in none of the Fe–Fe pairs at 3.61 Å, none at 3.64 Å, half at 3.77 Å and none at 3.91 Å", "energy_meV_per_magnetic_atom": 57}, {"order": "spins opposed in none of the Fe–Fe pairs at 3.61 Å, all at 3.64 Å, none at 3.77 Å and none at 3.91 Å", "energy_meV_per_magnetic_atom": 61}, {"order": "spins opposed in all of the Fe–Fe pairs at 3.61 Å, all at 3.64 Å, none at 3.77 Å and none at 3.91 Å", "energy_meV_per_magnetic_atom": 80}]}, "ground_state": {"method": "r²SCAN", "program": "dft", "energy_above_hull_meV_per_atom": 8}, "notes_on_the_results": {"notes": ["By their coarse meshes of k-points, the list's energies can be several meV off.", "The polarisation is averaged over about 0.1 eV, and is negative since it favours the minority spin.", "This is the lowest state found from 19 collinear starts. The list's distances and energies, per Fe or Ni atom, are from rougher runs with fewer k-points, on the structure relaxed from parallel spins. With the two compared states relaxed and with the full k-points, the best other state of short period (spins opposed in none of the pairs at 3.61 Å, all at 3.64 Å, none at 3.77 Å and none at 3.91 Å) lies 59 meV per Fe or Ni atom higher. An order that turns over less often, as with two layers up and two down, or unevenly, as with one spin in four, lies closer to parallel spins, at +50 meV per Fe or Ni atom in the rougher runs, but isn't counted as the best other state. The list leaves out further states, from +74 up."]}}